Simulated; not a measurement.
{"formula": "ZnGa2O4", "space_group": "Fd-3m", "property": "the elastic constants, and the bulk, shear and Young's moduli", "method": {"name": "small strains, starting from the crystal as relaxed in optB86b-vdW", "program": "VASP 6.6.1", "run_in": "optB86b-vdW", "as_run": ["VASP strained the relaxed crystal, in optB86b-vdW."], "in_general": "The cell is strained slightly along each independent direction, its atoms are relaxed, and the elastic constants are read from the stresses, in the ground state's own method and magnetic order. The moduli are Hill's means for a dense polycrystal at 0 K. They say how a perfect crystal gives at first, and nothing of when it yields or breaks. Our DFT code, VASP or ABINIT gives the forces and stresses, and our own scripts fit the constants to them. Outside our DFT code they also relax the atoms, and they correct VASP's stress for its cutoff."}, "notes": ["VASP strained the relaxed crystal, in optB86b-vdW."], "values": {"bulk_modulus_in_GPa": 178, "shear_modulus_in_GPa": 79, "Young's_modulus_in_GPa": 207}, "structure": {"origin_choice": 2, "cell": {"a": 8.395}, "sites": [["Zn", "8a", 0.125, 0.125, 0.125], ["Ga", "16d", 0.5, 0.5, 0.5], ["O", "32e", 0.2614, 0.2614, 0.2614]], "relaxed_in": "optB86b-vdW", "starting_structure": "a calculated one from the Materials Project"}, "notes_on_the_results": {"notes": ["Elastic constants in GPa (atoms relaxed under strains of about 1%): C₁₁ = 244, C₁₂ = 145, C₄₄ = 109.", "A polycrystal, by Hill's mean: bulk modulus 178 GPa, shear modulus 79.3 GPa, Young's modulus 207 GPa, Poisson's ratio 0.31."]}, "run_times": {"this_calculation": ["The learned potential PET-OMat, finite-difference Hessian to precondition DFT's relaxation, 2 runs (14 atoms): 9 to 10 s each on 4 vCPUs (AMD EPYC).", "VASP, optB86b-vdW relaxation in a fixed cell for the elastic constants, 2 runs (14 atoms, 5×5×5 k-mesh, 3 steps): 2.6 to 2.7 min each on 16 vCPUs (AMD EPYC).", "Together these used 87 vCPU-minutes."]}}